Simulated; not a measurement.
{"formula": "Cs2Cd2SeS2", "space_group": "C2/m", "property": "refractive index and optical absorption", "method": {"name": "r²SCAN+rVV10 by independent particles, moved to HSE06's gap, without excitons, local fields, phonons or spin–orbit coupling", "program": "dft", "known_error": "In our tests on 54 crystals with direct gaps over 1.2 eV, it missed the refractive index measured below the gap by 3% on average, while Abbe numbers were about a quarter too high, and absorption near the edge was often only half the measured."}, "notes": ["The onsets share the error of HSE06's gap. In our tests on 150 semiconductors to which it gave 1 to 4 eV, HSE06 missed the measured gap by 0.3 eV on average, and was up to about 1 eV too narrow in ionic ones.", "The remaining notes are on the crystal's structure and ground state.", "The gap in r²SCAN+rVV10 is typically 20 to 30% too narrow, by our tests."], "caution": "Some of these results are doubtful; see the notes after them.", "values": {"refractive_index_at_long_wavelengths": 2.16, "electronic_permittivity": 4.65, "refractive_index_at_589_nm": 2.31, "refractive_index_at_589_nm_by_polarisation": {"at 27° from c": 2.21, "along b": 2.31, "at 10° from a": 2.42}, "birefringence_at_long_wavelengths": 0.146, "birefringence_at_589_nm": 0.206, "abbe_number": null, "onset_of_direct_absorption_at_1_per_μm_eV": 2.29, "onset_above_band_gap_eV": 0.38, "onset_of_direct_absorption_at_10_per_μm_eV": 3.44, "direct_absorption_at_589_nm_per_μm": 0.81, "efficiency_of_an_ideal_solar_cell_0.5_μm_thick_by_direct_absorption_percent": 16.5}, "structure": {"cell": {"a": 14.663, "b": 4.266, "c": 8.99, "beta": 126.8}, "sites": [["Cs", "4i", 0.4367, 0, 0.6433], ["Cd", "4i", 0.2001, 0, 0.0781], ["Se", "2a", 0, 0, 0], ["S", "4i", 0.1799, 0, 0.7632]], "relaxed_in": "r²SCAN+rVV10", "starting_structure": "a calculated one from the Alexandria database"}, "ground_state": {"method": "r²SCAN+rVV10", "program": "dft", "energy_above_hull_meV_per_atom": 59, "magnetic_order": "none"}, "notes_on_the_results": {"notes": ["Every transition is moved up by 0.55 eV, which makes the least direct gap 1.92 eV, as in HSE06. That is also its band gap, to within 0.02 eV.", "The transition across r²SCAN+rVV10's least direct gap, at Γ, is weak: its Kane energy 2|p|²/m is 0.66 eV, as a mean over polarisations. The first transition at that point whose mean Kane energy is 1 eV or more lies 0.68 eV higher.", "Direct absorption that is under 1 per μm, but can still matter in a thick piece, begins at the least direct gap of 1.92 eV.", "Some polarisation reaches 1 per μm at 1.95 eV, and at 2.71 eV all of them do, a spread of 0.76 eV. The first polarisation lies along b and the last perpendicular to the bc plane, 90° apart.", "Up to 9 eV, the mean ε₂, smoothed by 0.1 eV, has peaks of 4.7 at 4.9 eV, 6.1 at 6.0 eV and 5.3 at 7.6 eV.", "Light of 589 nm lies above the direct gap, so the index there is the real part of a complex one, which we haven't tested and which can change fast with the wavelength. The mean index rises by 0.1108 from 656 to 486 nm, for an Abbe number of 11.9, which doesn't count, since the crystal absorbs at or near those wavelengths.", "Sunlight (AM1.5G) offers 16.7 mA/cm² above the band gap of 1.91 eV, of which a film 500 nm thick on a mirror, with no reflection at its front, absorbs 11.2. With only the radiative loss of a perfect absorber with that gap, a film's efficiency would be 16.5%."]}, "run_times": {"this_property": ["HSE06 single point with band energies (7 atoms, 81 k-points, bands at 3 k-points): 27 s on 16 vCPUs (Intel Xeon).", "r²SCAN+rVV10 single point with independent-particle optics (7 atoms, 80 k-points, 20-point k-mesh for the optics, 83 bands, k·p interpolation between the k-points): 46 s on 4 vCPUs (Intel Xeon).", "r²SCAN+rVV10 single point with independent-particle optics (7 atoms, 80 k-points, 1 k-point for the optics, 12 empty bands): 30 s on 4 vCPUs (Intel Xeon).", "Together these used 12 vCPU-minutes."]}}